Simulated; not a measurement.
{"series": "Core levels after adsorption of the compounds M(NEtMe)4 on α-cristobalite SiO₂(101) with 4.9 single silanols per nm²", "what_changes": "the central atom M", "about": "These values are gathered from the members' own records, and the series may have further members that aren't given here. A pair of members is compared in the methods that have both. The methods disagree on it if two put it in opposite orders, each by more than any stated margin, and it's otherwise too close to tell if one is within that margin. Signs are counted likewise. A percentage is null where the mean size is within the margin. Agreement between methods doesn't show that they're right.", "quantities": [{"quantity": "shift of the named atom's line from the free molecule's, in eV", "methods_and_checks": ["Plane-wave PAW DFT in VASP 6.6.1, as the difference of total energies with and without a core hole, corrected on a surface for the hole's periodic images. Each functional takes the same structure, which r²SCAN+rVV10 in our DFT code relaxed, mostly from a learned potential's proposal. Each element's binding energies are tied to one measured line, so the functionals' agreement on their size shows little, and it's their changes between members that test them. The runs have a frozen core, and on our test molecules r²SCAN's 2p shifts of Al, Si, P and S were on average 6 to 7% larger than all-electron PySCF's, by up to 0.6 eV, and some metals' were off by as large a share or more. A small shift whose initial- and final-state parts nearly cancel can be off by a larger one. A member with unlike atoms of an element gives the sort that its note names. Unless the quantity names an element, that atom can be of another element from one member to the next, as the one that binds comes first. Outside metals each face has its own zero, its vacuum level, so a change of binding energy between faces includes that of their potentials, and spectra wouldn't show it as it stands. Members can differ in their site and coverage, and their own records have the known errors."], "members": [{"member": "Zr(NEtMe)4", "note": "3d5/2 of Zr in Zr(NEtMe)4 (which has no bond to the surface), bonded to 4 N; counted from free Zr(NEtMe)4's Zr bonded to 4 N; its own record has a doubt; its sort is unchecked against measurements", "r²SCAN": 0.31, "HSE06": 0.3, "PBEsol": 0.28}, {"member": "Hf(NEtMe)4", "note": "4f7/2 of Hf in Hf(NEtMe)4 (which has no bond to the surface), bonded to 4 N; counted from free Hf(NEtMe)4's Hf bonded to 4 N; its own record has a doubt; its sort is unchecked against measurements", "r²SCAN": 0.23, "HSE06": 0.23, "PBEsol": 0.2}], "agreement": {"margin": 0.1, "all methods": {"on_each_member's_sign": {"agree": 2, "disagree": 0}, "on_each_pair's_order": {"agree": 0, "disagree": 0, "too_close_to_tell": 1}}, "HSE06 against r²SCAN": {"on_each_member's_sign": {"agree": 2, "disagree": 0}, "on_each_pair's_order": {"agree": 0, "disagree": 0, "too_close_to_tell": 1}, "mean_difference": -0.005, "mean_absolute_difference_as_percent_of_the_mean_size": 1.9, "mean_absolute_difference_in_changes_between_members_as_percent_of_their_mean_size": null}, "PBEsol against r²SCAN": {"on_each_member's_sign": {"agree": 2, "disagree": 0}, "on_each_pair's_order": {"agree": 0, "disagree": 0, "too_close_to_tell": 1}, "mean_difference": -0.03, "mean_absolute_difference_as_percent_of_the_mean_size": 11.1, "mean_absolute_difference_in_changes_between_members_as_percent_of_their_mean_size": null}}}, {"quantity": "N 1s binding energy from the clean face's vacuum level, in eV", "methods_and_checks": ["Plane-wave PAW DFT in VASP 6.6.1, as the difference of total energies with and without a core hole, corrected on a surface for the hole's periodic images. Each functional takes the same structure, which r²SCAN+rVV10 in our DFT code relaxed, mostly from a learned potential's proposal. Each element's binding energies are tied to one measured line, so the functionals' agreement on their size shows little, and it's their changes between members that test them. The runs have a frozen core, and on our test molecules r²SCAN's 2p shifts of Al, Si, P and S were on average 6 to 7% larger than all-electron PySCF's, by up to 0.6 eV, and some metals' were off by as large a share or more. A small shift whose initial- and final-state parts nearly cancel can be off by a larger one. A member with unlike atoms of an element gives the sort that its note names. Unless the quantity names an element, that atom can be of another element from one member to the next, as the one that binds comes first. Outside metals each face has its own zero, its vacuum level, so a change of binding energy between faces includes that of their potentials, and spectra wouldn't show it as it stands. Members can differ in their site and coverage, and their own records have the known errors."], "members": [{"member": "Zr(NEtMe)4", "note": "1s of N in Zr(NEtMe)4 (which has no bond to the surface), bonded to 2 C and Zr; its own record has a doubt; its sort is unchecked against measurements", "r²SCAN": 402.93, "HSE06": 402.98, "PBEsol": 403.08}, {"member": "Hf(NEtMe)4", "note": "1s of N in Hf(NEtMe)4 (which has no bond to the surface), bonded to 2 C and Hf; its own record has a doubt; its sort is unchecked against measurements", "r²SCAN": 402.96, "HSE06": 403.0, "PBEsol": 403.11}], "agreement": {"margin": 0.1, "all methods": {"on_each_member's_sign": {"agree": 2, "disagree": 0}, "on_each_pair's_order": {"agree": 0, "disagree": 0, "too_close_to_tell": 1}}, "HSE06 against r²SCAN": {"on_each_member's_sign": {"agree": 2, "disagree": 0}, "on_each_pair's_order": {"agree": 0, "disagree": 0, "too_close_to_tell": 1}, "mean_difference": 0.045, "mean_absolute_difference_as_percent_of_the_mean_size": 0.0, "mean_absolute_difference_in_changes_between_members_as_percent_of_their_mean_size": null}, "PBEsol against r²SCAN": {"on_each_member's_sign": {"agree": 2, "disagree": 0}, "on_each_pair's_order": {"agree": 0, "disagree": 0, "too_close_to_tell": 1}, "mean_difference": 0.15, "mean_absolute_difference_as_percent_of_the_mean_size": 0.0, "mean_absolute_difference_in_changes_between_members_as_percent_of_their_mean_size": null}}}, {"quantity": "C 1s binding energy from the clean face's vacuum level, in eV", "methods_and_checks": ["Plane-wave PAW DFT in VASP 6.6.1, as the difference of total energies with and without a core hole, corrected on a surface for the hole's periodic images. Each functional takes the same structure, which r²SCAN+rVV10 in our DFT code relaxed, mostly from a learned potential's proposal. Each element's binding energies are tied to one measured line, so the functionals' agreement on their size shows little, and it's their changes between members that test them. The runs have a frozen core, and on our test molecules r²SCAN's 2p shifts of Al, Si, P and S were on average 6 to 7% larger than all-electron PySCF's, by up to 0.6 eV, and some metals' were off by as large a share or more. A small shift whose initial- and final-state parts nearly cancel can be off by a larger one. A member with unlike atoms of an element gives the sort that its note names. Unless the quantity names an element, that atom can be of another element from one member to the next, as the one that binds comes first. Outside metals each face has its own zero, its vacuum level, so a change of binding energy between faces includes that of their potentials, and spectra wouldn't show it as it stands. Members can differ in their site and coverage, and their own records have the known errors."], "members": [{"member": "Zr(NEtMe)4", "note": "1s of C in Zr(NEtMe)4 (which has no bond to the surface), bonded to 3 H and N; its own record has a doubt; its sort is unchecked against measurements", "r²SCAN": 290.87, "HSE06": 290.88, "PBEsol": 290.82}, {"member": "Hf(NEtMe)4", "note": "1s of C in Hf(NEtMe)4 (which has no bond to the surface), bonded to 3 H and N; its own record has a doubt; its sort is unchecked against measurements", "r²SCAN": 290.82, "HSE06": 290.84, "PBEsol": 290.77}], "agreement": {"margin": 0.1, "all methods": {"on_each_member's_sign": {"agree": 2, "disagree": 0}, "on_each_pair's_order": {"agree": 0, "disagree": 0, "too_close_to_tell": 1}}, "HSE06 against r²SCAN": {"on_each_member's_sign": {"agree": 2, "disagree": 0}, "on_each_pair's_order": {"agree": 0, "disagree": 0, "too_close_to_tell": 1}, "mean_difference": 0.015, "mean_absolute_difference_as_percent_of_the_mean_size": 0.0, "mean_absolute_difference_in_changes_between_members_as_percent_of_their_mean_size": null}, "PBEsol against r²SCAN": {"on_each_member's_sign": {"agree": 2, "disagree": 0}, "on_each_pair's_order": {"agree": 0, "disagree": 0, "too_close_to_tell": 1}, "mean_difference": -0.05, "mean_absolute_difference_as_percent_of_the_mean_size": 0.0, "mean_absolute_difference_in_changes_between_members_as_percent_of_their_mean_size": null}}}]}